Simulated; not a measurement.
{"title": "F* + H* → HF(g), at two neighbouring top atoms (Si–F and Si–H) on otherwise H-covered Si(111)", "sort": "recombinative desorption", "process": "epitaxy on Si from the vapour, or its doping, pretreatment or contamination", "equation": "F* + H* → HF(g)", "surface": "H-covered Si(111): unreconstructed. Each dangling bond bears H, except at the reacting site. The site is two neighbouring top atoms (Si and Si), of which the first bears F and the second H. In the equation, * marks a group on the surface.", "series": [{"series": "recombinative desorption, as the reaction changes (crystal: Si; face: (111); cover of the other sites: H; site: two neighbouring top atoms)", "what_changes": "the reaction", "here": "F* + H* → HF(g), at two neighbouring top atoms (Si–F and Si–H)"}, {"series": "recombinative desorption, as the face changes (reaction: F* + H* → HF(g); crystal: Si; cover of the other sites: H)", "what_changes": "the face", "here": "(111), at two neighbouring top atoms (Si–F and Si–H)"}, {"series": "recombinative desorption, as the crystal changes (reaction: F* + H* → HF(g); face: (111); cover of the other sites: H; site: two neighbouring top atoms)", "what_changes": "the crystal", "here": "Si, at two neighbouring top atoms (Si–F and Si–H)"}, {"series": "recombinative desorption, as the site's atoms change (reaction: F* + H* → HF(g); crystal: Si; face: (111); cover of the other sites: H; site: two neighbouring top atoms)", "what_changes": "the site's atoms", "here": "at two neighbouring top atoms (Si–F and Si–H)"}], "method": {"slab": "The slab has 8 atomic layers, and was built at the bulk's r²SCAN+rVV10 lattice constants. Its lowest two layers are held, as is the underside's ending of H. The top's reconstruction and cover were chosen, and weren't tested against others. For this record DFT relaxed all but the 27 held atoms of the slab's 90 (Si₇₂H₁₇F), in a periodic cell of 11.53 by 11.53 Å at 120° (1.15 nm²) that is 27.5 Å high.", "dft": "Plane-wave PAW DFT in our DFT code, with a cutoff of 570 eV (around which the plane waves fade out), a 2×2 mesh of k-points shifted from Γ by 0.5 and 0.5 of a step, Gaussian smearing of 0.02 eV and a dipole correction. Each gas is one molecule in a box, at the same cutoff. Structures were converged on r²SCAN+rVV10's own forces, to 0.03 eV/Å unless a doubt says otherwise, by our optimiser, in which a learned potential only chooses the next point. Each energy is then a single point with a search for lower electronic states, magnetic ones included. The values in HSE06-D3(BJ), rev-vdW-DF2 and RPBE are such single points on r²SCAN+rVV10's structures, and not those methods' own minima or saddles. RPBE has no dispersion term, so can put a state that dispersion binds, as it does a large adsorbed molecule, far too high.", "search": "Paths were searched with the potential PET-MAD (PET-MAD-S 1.6, learned from r²SCAN without spin), with D3(BJ) added. From 1 choice of reacting atoms it relaxed 283 poses with the bonds half made, tried to climb from 1 of them to saddles, and drove the bonds from 30 other starts, and found 30 paths, repeats included. One of the lowest paths was then tried in DFT. A path, or another reaction altogether, may exist.", "zero_point_terms": "They are harmonic, from the vibrations of 9 atoms at and around the reacting bonds, with all the others held. Each is for r²SCAN+rVV10's own states, and needn't suit a method whose value is between others."}, "known_errors": ["This sort of step missed our check against measurements. Against 6 measured barriers to the desorption of H₂ from Si, Ge and diamond, and of HCl and HBr from Ge, with zero-point terms added and the lowest of our mechanisms for each, r²SCAN+rVV10 was off by 0.33 eV on average (15% of their mean size), and too high in 4. On the same structures the error was 0.34 eV (15%) in HSE06-D3(BJ), 0.43 eV (19%) in rev-vdW-DF2, 0.49 eV (21%) in RPBE. Of 8 differences over 0.3 eV between those cases, r²SCAN+rVV10 had the right sign in 8, and was off by 0.63 eV (39%) on average. Most of the references rest on desorption peaks with an assumed prefactor, and are uncertain by about 15%. The largest misses, on diamond, are each for one mechanism. ", "In 94 random steps of this kind, a second search with two to four times the tries found a path more than 0.1 eV lower, or one with no barrier, in 6, where barriers averaged 1.0 eV. Six slower ones hadn't ended, and neither search can find a mechanism that wasn't among its routes.", "On our structures, mostly of non-metals, VASP's single points repeated 133 of r²SCAN+rVV10's barriers to 0.008 eV on average (1% of their mean size), and 159 reaction energies to 0.012 eV (1%). A finer k-mesh moved such values by under 0.01 eV on average (under 1%), and by 0.17 eV at most.", "Energies are electronic ones, extrapolated to no smearing, with no zero-point, thermal or entropy terms and no spin–orbit coupling. They hold for this slab and coverage, and the slab's size wasn't varied for this case."], "reacting_bonds": {"where_the_product's_search_began": "the two groups join and leave", "bonds_to_form": ["F89–H90"], "bonds_to_break": ["Si1–H90"], "bonds_free_to_break_or_stay": ["Si5–F89"]}, "outcome": "No path for this step was found, so the barrier is unknown. One search ended thus: “The path has a hump, at which no saddle was found.” The product is the lowest that a separate search with the potential found, relaxed by DFT.", "values": [{"quantity": "barrier", "definition": "No path was found.", "eV": null}, {"quantity": "reaction energy", "definition": "The energy of the products apart less that of the surface before the step. It's negative where the step releases energy. The surface after is the lowest of 3 relaxed forms.", "eV": {"r²SCAN+rVV10": 3.34, "HSE06-D3(BJ)": 3.17, "rev-vdW-DF2": 3.27, "RPBE": 2.96}, "agreement": "The slab's 3 methods with dispersion agree on the sign, and span 0.17 eV, or 5% of r²SCAN+rVV10's value. RPBE, without dispersion, has the same sign as r²SCAN+rVV10.", "zero_point_term_to_add_eV": {"r²SCAN+rVV10": -0.04}}], "states": {"about": "All of these are r²SCAN+rVV10's, unless a key names another method. An atom's number is its place in the cell, and a bonded neighbour is any atom within about 1.3 times the sum of the covalent radii, which at a saddle can be a mere contact. Energies count from the surface before the step, with any arriving gas far away. Stiff vibrations are the harmonic ones above 1300 cm⁻¹, of the atoms around the reacting bonds alone. Bader's charges are left out where their basins were doubtful, and on a slab with covalent bonds between like atoms, where their signs can mislead. Löwdin's are on another scale, and are too positive by the electrons that their orbitals miss, as their mean shows. Atoms' moments are Hirshfeld's. A slab's gap and edges are those of the whole thin slab at its k-points, surface states and underside included, so they aren't the material's own. Those points omit Γ, so they can overstate even the slab's gap, and serve only to compare states. Where a molecule has no bound empty level, its LUMO is a state of its box. The dipole is the whole cell's, and is positive where its positive end is on top.", "in_order": [{"state": "the surface before the step", "is": "a minimum", "energy_eV": 0.0, "lengths_Å": {"F89–H90": 3.85, "Si1–H90": 1.49, "Si5–F89": 1.62}, "stiff_vibrations_per_cm": [2151], "bonded_neighbours_Å": {"Si1": "H90 1.49, Si10 2.35, Si14 2.35, Si13 2.35", "Si5": "F89 1.62, Si18 2.35, Si14 2.35, Si17 2.35", "F89": "Si5 1.62", "H90": "Si1 1.49"}, "loewdin_charges_e": {"Si1": 0.16, "Si5": 0.7, "F89": -0.48, "H90": -0.04, "mean of all atoms": 0.04}, "gap_eV": {"r²SCAN+rVV10": 1.25, "HSE06-D3(BJ)": 1.67}, "band_edges_from_the_vacuum_eV": {"r²SCAN+rVV10": {"highest_filled": -5.19, "lowest_empty": -3.94}, "HSE06-D3(BJ)": {"highest_filled": -5.43, "lowest_empty": -3.76}}, "dipole_e_Å": -0.13}, {"state": "the surface after the step", "is": "a minimum", "bonded_neighbours_Å": {"Si1": "Si10 2.33, Si14 2.33, Si13 2.33", "Si5": "Si18 2.33, Si14 2.33, Si17 2.33"}, "loewdin_charges_e": {"Si1": 0.03, "Si5": 0.03, "mean of all atoms": 0.04}, "moments_muB": {"cell": 0.0, "Si1": -0.58, "Si5": 0.58}, "gap_eV": {"r²SCAN+rVV10": 1.05, "HSE06-D3(BJ)": 1.43}, "band_edges_from_the_vacuum_eV": {"r²SCAN+rVV10": {"highest_filled": -5.02, "lowest_empty": -3.97}, "HSE06-D3(BJ)": {"highest_filled": -5.24, "lowest_empty": -3.81}}, "dipole_e_Å": -0.02}, {"state": "the leaving gas", "is": "a molecule of HF", "lengths_Å": {"F89–H90": 0.92}, "stiff_vibrations_per_cm": [4092], "bonded_neighbours_Å": {"F89": "H90 0.92", "H90": "F89 0.92"}, "loewdin_charges_e": {"F89": -0.46, "H90": 0.53, "mean of all atoms": 0.04}, "homo_lumo_gap_eV": {"r²SCAN+rVV10": 9.74, "HSE06-D3(BJ)": 10.74}}]}, "structures": {"about": "Positions in Å of the reacting groups and the atoms that hold them, with the vacuum along +z. The slab is periodic in its plane, so two bonded atoms may be printed a cell apart. The minima and saddles are r²SCAN+rVV10's.", "the surface before the step": "Si1 0.00 2.22 17.67; Si5 1.92 5.55 17.64; Si10 0.00 0.00 16.90; Si13 -1.92 3.33 16.90; Si14 1.92 3.32 16.90; Si17 0.00 6.66 16.90; Si18 3.85 6.66 16.90; F89 1.92 5.55 19.26; H90 0.00 2.21 19.16", "the surface after the step": "Si1 0.00 2.21 17.59; Si5 1.93 5.55 17.59; Si10 0.00 -0.01 16.90; Si13 -1.92 3.33 16.91; Si14 1.93 3.32 16.92; Si17 0.00 6.66 16.91; Si18 3.86 6.66 16.90"}, "run_times": ["relaxations with the learned potential PET-MAD and D3(BJ) (90 atoms): 31 s on 8 vCPUs (AMD EPYC).", "search for the step's paths with the learned potential PET-MAD and D3(BJ), 2 runs (90 atoms): 978 to 1,997 s each on 16 vCPUs (AMD EPYC, Intel Xeon).", "r²SCAN+rVV10 relaxation in our DFT code, with the learned potential PET-MAD choosing the steps, 6 runs (88 to 90 atoms): 54 to 858 s each on 16 vCPUs (AMD EPYC, Intel Xeon).", "r²SCAN+rVV10 single point in our DFT code, with a search for lower electronic states, 7 runs (88 to 90 atoms): 176 to 695 s each on 16 vCPUs (AMD EPYC, Intel Xeon).", "r²SCAN+rVV10 search for saddles and their ends in our DFT code, with the learned potential PET-MAD choosing the steps, 2 runs (90 atoms): 9,018 to 9,403 s each on 16 vCPUs (Intel Xeon).", "search for the lowest product with the learned potential PET-MAD and D3(BJ) (90 atoms): 127 s on 16 vCPUs (AMD EPYC).", "r²SCAN+rVV10 relaxation of a molecule in our DFT code, with the learned potential PET-MAD choosing the steps (2 atoms): 22 s on 8 vCPUs (Intel Xeon).", "r²SCAN+rVV10 single point of a molecule in our DFT code, with a search for lower electronic states (2 atoms): 25 s on 8 vCPUs (Intel Xeon).", "rev-vdW-DF2 single point of a molecule in our DFT code, with a search for lower electronic states (2 atoms): 11 s on 8 vCPUs (AMD EPYC).", "RPBE single point of a molecule in our DFT code, with a search for lower electronic states (2 atoms): 6 s on 8 vCPUs (AMD EPYC).", "HSE06-D3(BJ) single point of a molecule in our DFT code, with a search for lower electronic states (2 atoms): 35 s on 8 vCPUs (Intel Xeon).", "rev-vdW-DF2 single point in our DFT code, with a search for lower electronic states, 2 runs (88 to 90 atoms): 118 to 165 s each on 16 vCPUs (Intel Xeon).", "RPBE single point in our DFT code, with a search for lower electronic states, 2 runs (88 to 90 atoms): 92 to 143 s each on 16 vCPUs (Intel Xeon).", "HSE06-D3(BJ) single point in our DFT code, with a search for lower electronic states, 2 runs (88 to 90 atoms): 19 to 20 s each on one H100.", "r²SCAN+rVV10 force constants by finite differences in our DFT code, 2 runs (88 to 90 atoms): 425 to 7,047 s each on 16 vCPUs (AMD EPYC, Intel Xeon).", "r²SCAN+rVV10 force constants by finite differences in our DFT code (2 atoms): 61 s on 8 vCPUs (Intel Xeon)."]}